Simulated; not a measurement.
{"formula": "KYMgTe3", "space_group": "Cmcm", "property": "orbital make-up of the electronic states", "method": {"name": "r²SCAN+rVV10, with Löwdin's projections of the states", "program": "our DFT code", "known_error": "In our tests on 61 crystals, our DFT code and VASP agreed within 0.05 eV on a centre and 1 point on a share nine times in ten, but another choice of orbitals often changes a share by 10 to 60% of itself, and typically moves a centre by 0.1 eV, or by 0.3 for an early metal's d and 0.7 for a metal's p."}, "notes": ["Our DFT code projects the states on free atoms' orbitals, made orthogonal by Löwdin's method, and our own script averages over energy, so counts and shares are approximate.", "A shell's centre is the mean energy of the middle 80% of its filled states, over all its element's atoms, and its marks are the means around their 10% and 90% points. Its count includes its share of the bonds, so a formally empty shell has one too.", "Energies are from the valence-band top, and states are counted down to −17 eV. A shell may have gaps between its marks, so its centre is a mean and needn't be a level. Weight in a distant band can pull a mark far out, and the centre too.", "The shares of the highest filled and the lowest empty state are means over any states that are degenerate with them. Those within 0.3 eV can differ, since a flatter band nearby can outweigh that state.", "The rest of the states lies in shells that aren't named, such as most elements' outer s, or in no orbital, as between the atoms. Most metals' empty p shells aren't projected on, so their neighbours' counts and shares take in part of that weight.", "The d shell of Y is wide enough to take in part of the neighbours' states, so its weight in the filled states can be too high.", "These states are calculated without spin–orbit coupling, which would split Te 5p.", "The remaining notes are on the crystal's structure and ground state.", "The gap in r²SCAN+rVV10 is typically 20 to 30% too narrow, by our tests.", "With spin–orbit coupling a gap in r²SCAN+rVV10 is usually too narrow, so it needn't be nearer the real one than the gap without."], "values": {"filled_shells": {"K 3p": {"electrons_per_atom": 6.0, "centre_eV": -13.78, "lower_mark_eV": -13.8, "upper_mark_eV": -13.7}, "Y 4d": {"electrons_per_atom": 1.9, "centre_eV": null, "lower_mark_eV": null, "upper_mark_eV": -1.0}, "Te 5s": {"electrons_per_atom": 1.8, "centre_eV": -10.13, "lower_mark_eV": -10.7, "upper_mark_eV": -8.9}, "Te 5p": {"electrons_per_atom": 4.9, "centre_eV": -1.67, "lower_mark_eV": -3.1, "upper_mark_eV": -0.6}}, "shares_within_0.3_eV_of_the_valence_band_top_percent": {"Te 5p": 95, "Y 4d": 2, "the rest": 3}, "shares_within_0.3_eV_of_the_conduction_band_bottom_percent": {"Y 4d": 81, "Te 5p": 6, "the rest": 13}, "shares_of_the_highest_filled_state_percent": {"Te 5p": 98, "the rest": 2}, "shares_of_the_lowest_empty_state_percent": {"Y 4d": 74, "Te 5p": 5, "Te 5s": 1, "the rest": 20}}, "structure": {"cell": {"a": 4.471, "b": 15.462, "c": 11.765}, "sites": [["K", "4c", 0, 0.2495, 0.25], ["Y", "4a", 0, 0, 0], ["Mg", "4c", 0, 0.5349, 0.25], ["Te", "4c", 0, 0.9265, 0.25], ["Te", "8f", 0, 0.3675, 0.5554]], "relaxed_in": "r²SCAN+rVV10", "starting_structure": "a calculated one from the Alexandria database"}, "ground_state": {"method": "r²SCAN+rVV10", "program": "our DFT code", "energy_above_hull_meV_per_atom": 31, "magnetic_order": "none"}, "notes_on_the_results": {"notes": ["Part of Y 4d lies far down, among the s bands, which pull its lower mark down to −8.4 eV, and can pull its centre too, which comes out at −2.35 eV, so neither is given as a value.", "The highest energy at which K 3p holds most of the states is −13.74 eV, and the next band begins 2.70 eV above that."]}, "run_times": {"this_property": ["Our DFT code, r²SCAN+rVV10 single point with density of states (12 atoms, 108 k-points, 845-point k-mesh for the density of states): 59 s on 16 vCPUs (Intel Xeon)."]}}